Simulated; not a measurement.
{"formula": "Ba2Ti11O24", "space_group": "P1", "property": "dielectric response", "method": {"name": "r²SCAN perturbation theory, at 0 K", "program": "dft", "known_error": "In our tests against measurements, in r²SCAN, electronic permittivities over 5, in transition metals' compounds, were typically 16% too high (12 crystals), and static ones over 40 were from 6 to 130% too high, the largest worst (8, mostly measured at room temperature)."}, "notes": ["The indices and the reflectance, at normal incidence, hold well below the gap and above the vibrations, and the polarisability is by Clausius and Mossotti's relation. A single permittivity is a mean over directions, and the single index and the reflectance follow from the mean electronic permittivity. The principal indices are listed lowest first, and the birefringence is their spread.", "Tensors have x along a and y in the plane of a and b, and a Born tensor is that of the atom at its site's listed position, with a row for each direction of the field. An element's sites are numbered in the structure's order.", "The listed frequencies are harmonic, at Γ and transverse, with each degenerate set given once. Stability away from Γ wasn't calculated.", "The static permittivity is for a cell that keeps its shape, so it leaves out any part from a piezoelectric strain.", "The remaining notes are on the crystal's structure and ground state.", "In a wide-gap oxide of Ti, V, Nb, Ta, Mo or W, the gap in r²SCAN is typically 0 to 15% below the measured edge of absorption, by our tests."], "caution": "Some of these results are doubtful; see the notes after them.", "structure": {"cell": {"a": 7.144, "b": 7.418, "c": 8.898, "alpha": 77.91, "beta": 77.63, "gamma": 84.85}, "sites": [["Ba", "1a", -0.0036, -0.0166, 0.0109], ["Ba", "1a", 0.0157, 0.0104, 0.4391], ["Ti", "1a", 0.2054, 0.5427, 0.7561], ["Ti", "1a", 0.2117, 0.541, 0.4204], ["Ti", "1a", 0.2197, 0.5194, 0.0925], ["Ti", "1a", 0.5, 0.1664, 0.9462], ["Ti", "1a", 0.4989, 0.1859, 0.6048], ["Ti", "1a", 0.5209, 0.1694, 0.2651], ["Ti", "1a", 0.5349, 0.8195, 0.4817], ["Ti", "1a", 0.5348, 0.8181, 0.8375], ["Ti", "1a", 0.8258, 0.4906, 0.3245], ["Ti", "1a", 0.8278, 0.4848, 0.004], ["Ti", "1a", 0.8415, 0.4577, 0.6691], ["O", "1a", 0.0464, 0.641, 0.931], ["O", "1a", 0.0474, 0.6461, 0.603], ["O", "1a", 0.0544, 0.6497, 0.2641], ["O", "1a", 0.3218, 0.3952, 0.5963], ["O", "1a", 0.3264, 0.395, 0.9247], ["O", "1a", 0.3398, 0.4068, 0.2626], ["O", "1a", 0.3632, 0.0905, 0.1489], ["O", "1a", 0.3655, 0.0658, 0.8159], ["O", "1a", 0.3735, 0.0702, 0.4731], ["O", "1a", 0.3507, 0.7287, 0.0121], ["O", "1a", 0.3564, 0.7392, 0.3896], ["O", "1a", 0.3777, 0.7274, 0.6969], ["O", "1a", 0.6486, 0.2859, 0.7236], ["O", "1a", 0.6595, 0.2865, 0.4011], ["O", "1a", 0.6694, 0.2695, 0.0569], ["O", "1a", 0.6514, 0.9482, 0.6178], ["O", "1a", 0.6678, 0.9567, 0.9271], ["O", "1a", 0.6882, 0.9641, 0.2993], ["O", "1a", 0.7062, 0.6075, 0.8319], ["O", "1a", 0.7131, 0.618, 0.4952], ["O", "1a", 0.7141, 0.6061, 0.1613], ["O", "1a", 0.9808, 0.3551, 0.8253], ["O", "1a", 0.9846, 0.3567, 0.1634], ["O", "1a", 0.9841, 0.3625, 0.4936]], "relaxed_in": "r²SCAN", "starting_structure": "a calculated one from the Materials Project"}, "values": {"static_permittivity": 48.5, "electronic_permittivity": 5.25, "ionic_permittivity": 43.3, "refractive_index": 2.29, "principal_refractive_indices": [2.168, 2.301, 2.401], "birefringence": 0.233, "reflectance_below_the_gap": 0.154, "electronic_polarisability_Å3_per_formula_unit": 63.0, "static_permittivity_tensor": [[32.6, 6.9, 8.6], [6.9, 37.4, 7.0], [8.6, 7.0, 75.6]], "electronic_permittivity_tensor": [[5.02, 0.32, 0.12], [0.32, 5.03, 0.1], [0.12, 0.1, 5.71]], "born_charges_e": [{"site": "Ba1", "mean": 3.04, "tensor": [[3.41, -0.25, -0.15], [-0.12, 3.38, -0.18], [-0.21, -0.15, 2.31]]}, {"site": "Ba2", "mean": 3.02, "tensor": [[3.54, -0.13, -0.22], [-0.13, 3.38, -0.26], [-0.25, -0.24, 2.16]]}, {"site": "Ti1", "mean": 5.45, "tensor": [[5.9, 0.54, -0.25], [0.75, 4.06, 0.46], [0.2, 0.3, 6.4]]}, {"site": "Ti2", "mean": 5.43, "tensor": [[5.66, 1.27, 0.74], [0.75, 4.45, 0.32], [0.56, 1.01, 6.17]]}, {"site": "Ti3", "mean": 5.31, "tensor": [[4.94, 1.04, -0.15], [0.59, 4.23, 0.39], [-0.33, -0.43, 6.76]]}, {"site": "Ti4", "mean": 5.45, "tensor": [[3.62, -0.21, 0.68], [-1.02, 6.1, 1.02], [0.23, 1.09, 6.63]]}, {"site": "Ti5", "mean": 5.89, "tensor": [[4.33, -0.04, 0.67], [-0.27, 6.65, 0.25], [0.44, 0.13, 6.68]]}, {"site": "Ti6", "mean": 5.36, "tensor": [[4.13, -0.25, 0.76], [-0.7, 5.21, -0.35], [1.7, -0.52, 6.74]]}, {"site": "Ti7", "mean": 5.69, "tensor": [[5.11, 0.11, 0.26], [1.25, 6.75, -0.72], [-0.19, -0.31, 5.22]]}, {"site": "Ti8", "mean": 5.68, "tensor": [[4.71, 0, -0.28], [1.34, 6.96, -0.42], [-0.24, -0.29, 5.38]]}, {"site": "Ti9", "mean": 5.36, "tensor": [[5.24, 0.89, -0.96], [1.06, 3.92, 1.17], [0.43, -0.05, 6.91]]}, {"site": "Ti10", "mean": 5.3, "tensor": [[5.47, 1.53, 1.06], [0.59, 3.69, -0.28], [-0.34, 0.62, 6.74]]}, {"site": "Ti11", "mean": 5.59, "tensor": [[6.33, 1.02, -0.03], [0.87, 3.91, 0.47], [0.26, 0.63, 6.53]]}, {"site": "O1", "mean": -2.67, "tensor": [[-3.08, -0.28, 0.42], [-0.19, -1.82, -0.39], [0.66, -0.32, -3.12]]}, {"site": "O2", "mean": -2.71, "tensor": [[-3.16, -0.21, -0.18], [-0.16, -1.87, 0], [-0.32, -0.03, -3.11]]}, {"site": "O3", "mean": -2.75, "tensor": [[-3.29, -0.22, -0.23], [-0.25, -1.77, -0.26], [-0.3, -0.25, -3.19]]}, {"site": "O4", "mean": -2.92, "tensor": [[-2.48, 1.84, -0.47], [1.63, -3.35, -0.31], [-0.42, -0.41, -2.92]]}, {"site": "O5", "mean": -2.88, "tensor": [[-2.21, 1.36, -0.6], [1.33, -3.12, -0.46], [-0.52, -0.38, -3.31]]}, {"site": "O6", "mean": -2.87, "tensor": [[-2.13, 1.12, -0.64], [1.2, -2.72, -0.54], [-0.72, -0.56, -3.75]]}, {"site": "O7", "mean": -2.59, "tensor": [[-2.07, -0.44, -0.52], [-0.33, -1.37, -0.5], [-0.56, -0.51, -4.33]]}, {"site": "O8", "mean": -2.74, "tensor": [[-1.86, -0.33, -0.11], [-0.17, -2.81, 0.05], [-0.23, -0.05, -3.54]]}, {"site": "O9", "mean": -2.8, "tensor": [[-2.12, -0.4, -0.36], [-0.25, -2.94, -0.24], [-0.3, -0.07, -3.33]]}, {"site": "O10", "mean": -2.73, "tensor": [[-2.58, -1.37, 1.75], [-1.46, -2.72, 1.6], [1.75, 1.44, -2.91]]}, {"site": "O11", "mean": -2.74, "tensor": [[-3.73, -2.23, -0.58], [-2.35, -3.28, -0.32], [-0.57, -0.25, -1.21]]}, {"site": "O12", "mean": -2.88, "tensor": [[-2.98, -1.75, 0.53], [-1.96, -2.67, 0.48], [0.53, 0.44, -2.98]]}, {"site": "O13", "mean": -3.03, "tensor": [[-3.5, -1.99, 0.07], [-1.9, -2.63, 0.06], [-0.01, -0.02, -2.95]]}, {"site": "O14", "mean": -2.92, "tensor": [[-2.73, -1.59, 0.65], [-1.4, -2.58, 0.33], [0.67, 0.62, -3.46]]}, {"site": "O15", "mean": -2.85, "tensor": [[-2.76, -1.6, 0.16], [-1.39, -2.66, 0.32], [0.14, 0.21, -3.13]]}, {"site": "O16", "mean": -2.84, "tensor": [[-1.83, -0.26, -0.07], [-0.04, -3.53, 0.09], [-0.08, 0.16, -3.15]]}, {"site": "O17", "mean": -2.69, "tensor": [[-2.38, -0.45, -0.58], [-0.27, -4.24, -1.01], [-0.5, -0.83, -1.45]]}, {"site": "O18", "mean": -2.64, "tensor": [[-2.03, 0.32, 0.33], [0.45, -3.15, 1.38], [0.15, 1.36, -2.73]]}, {"site": "O19", "mean": -3.0, "tensor": [[-2.75, 1.8, -0.7], [1.53, -3.27, -0.24], [-0.54, -0.32, -2.99]]}, {"site": "O20", "mean": -3.01, "tensor": [[-2.66, 1.88, -0.22], [1.56, -3.42, -0.5], [-0.23, -0.56, -2.96]]}, {"site": "O21", "mean": -2.34, "tensor": [[-1.46, 0.16, -0.63], [0.07, -1.32, -0.6], [-0.67, -0.7, -4.26]]}, {"site": "O22", "mean": -2.68, "tensor": [[-2.91, -0.3, -0.57], [-0.2, -1.71, -0.07], [-0.5, -0.1, -3.41]]}, {"site": "O23", "mean": -2.56, "tensor": [[-2.95, -0.29, 0.13], [-0.21, -1.74, -0.19], [0.24, -0.15, -2.98]]}, {"site": "O24", "mean": -2.74, "tensor": [[-2.73, -0.3, 0.28], [-0.22, -2.02, -0.52], [0.08, -0.51, -3.49]]}], "infrared_active_frequencies_cm-1": [50, 55, 60, 84, 84, 86, 99, 103, 112, 114, 131, 136, 140, 142, 148, 156, 159, 169, 174, 183, 200, 206, 207, 220, 225, 232, 235, 237, 249, 252, 258, 263, 267, 268, 273, 282, 283, 287, 291, 294, 299, 310, 319, 322, 325, 333, 334, 339, 348, 353, 357, 364, 368, 369, 372, 375, 386, 393, 397, 398, 405, 412, 413, 420, 430, 435, 440, 445, 449, 456, 459, 466, 470, 474, 482, 485, 493, 496, 502, 503, 510, 512, 515, 526, 535, 539, 550, 551, 556, 566, 569, 575, 579, 589, 596, 624, 643, 682, 690, 702, 717, 720, 725, 745, 754, 772, 780, 840], "permittivity_that_each_adds": [0.58, 0.22, 0.02, 1.04, 2.35, 0.61, 0.83, 3.06, 0.43, 0.09, 0.47, 0.8, 0.37, 0.01, 2.48, 0.15, 0.24, 3.34, 4.36, 0.04, 0.38, 2.42, 1.59, 0.38, 0.31, 0.48, 0.58, 2.83, 1.1, 0.53, 1.04, 0.06, 0.99, 0.2, 0.09, 0.24, 0.72, 1.15, 0.06, 0.2, 0.66, 0.14, 0.05, 0.05, 0.17, 0.2, 0.35, 0.06, 0.13, 0.16, 0.33, 0.13, 0.11, 0.75, 0.22, 0.17, 0.21, 0.04, 0.0, 0.34, 0.3, 0.06, 0.02, 0.19, 0.19, 0.09, 0.02, 0.05, 0.05, 0.03, 0.06, 0.08, 0.03, 0.03, 0.06, 0.02, 0.06, 0.08, 0.02, 0.06, 0.04, 0.02, 0.04, 0.01, 0.13, 0.04, 0.03, 0.05, 0.01, 0.01, 0.02, 0.01, 0.02, 0.02, 0.02, 0.02, 0.02, 0.0, 0.01, 0.0, 0.01, 0.0, 0.0, 0.05, 0.01, 0.06, 0.02, 0.03], "other_optical_frequencies_cm-1": [], "highest_polar_longitudinal_frequency_cm-1": 877}, "ground_state": {"method": "r²SCAN", "program": "dft", "energy_above_hull_meV_per_atom": 29, "magnetic_order": "none"}, "notes_on_the_results": {"notes": ["The k-mesh may be coarse for the vibrations. It wasn't refined further, since a small error in their forces would change the static permittivity by under 4%.", "Of the 43.3 that the ions add to the mean permittivity, 4.36 comes from the vibration at 174 cm⁻¹ (kinetic energy 69% Ti and 31% O). The lowest vibration that adds 0.1 or more is at 50 cm⁻¹ (76% Ba and 16% Ti), and adds 0.58. The polar vibrations' mean frequency, weighted by what each adds and taken over inverse squares, is 144 cm⁻¹.", "The lowest optical vibration's kinetic energy is 76% Ba and 16% Ti, and the highest one's 88% O and 12% Ti."]}, "run_times": {"this_property": ["r²SCAN DFPT Γ-point phonons, permittivity and Born charges with their ground state (37 atoms, 24 k-points, further k-points of its own for the field's response): 5.3 min on 16 vCPUs (Intel Xeon)."]}}